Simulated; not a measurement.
{"formula": "Mn3FeCr8O16", "space_group": "Cm", "property": "effective masses", "method": {"name": "r²SCAN+U without spin–orbit coupling or phonons, as the bare bands' conductivity masses, averaged over each edge's carriers at 300 K", "program": "The DFT code and BoltzTraP2 26.3.1"}, "notes": ["A carrier's mass is the harmonic mean over directions.", "The distance to the next band is the least at one k-point, among the states within 0.1 eV of the edge.", "A density-of-states mass is that of one band with both spins which would hold as many carriers.", "The moments are held in their order, which a real crystal may have lost at 300 K. Another order, even of nearly the same energy, can halve or double a heavy mass.", "Values are capped at 50 mₑ. A heavier mass is only rough, and the interpolation's noise can make it far too light.", "The calculated cell is nearly 2 copies of a smaller one. That folds the bands, so the next band can be the same one, brought from another wavevector.", "These masses can depend strongly on the U, and with the same U two codes differed by a quarter in one of our tests. Real carriers in such a crystal may hop as small polarons, which are left out.", "The remaining notes are on the crystal's structure and ground state.", "In our tests on oxides, the gap in r²SCAN with a U missed measured ones by 0.5 eV on average, and was about as often too wide as too narrow.", "r²SCAN+U can choose the wrong magnetic order, or give one to a crystal that really has none.", "With a U, an order of the d orbitals can distort a crystal far more than it really does."], "caution": "Some of these results are doubtful; see the notes after them.", "structure": {"cell": {"a": 10.354, "b": 5.954, "c": 10.354, "beta": 109.79}, "sites": [["Mn", "2a", 0, 0, 0], ["Mn", "2a", 0.1251, 0, 0.3753], ["Mn", "2a", 0.5012, 0, 0.4999], ["Fe", "2a", 0.6261, 0, 0.8747], ["Cr", "2a", 0.0641, 0, 0.6878], ["Cr", "2a", 0.313, 0, 0.9376], ["Cr", "2a", 0.5621, 0, 0.1872], ["Cr", "2a", 0.8131, 0, 0.4374], ["Cr", "4b", 0.3117, 0.2502, 0.1865], ["Cr", "4b", 0.3146, 0.2502, 0.6883], ["O", "2a", 0.1959, 0, 0.5845], ["O", "2a", 0.2084, 0, 0.0682], ["O", "2a", 0.4195, 0, 0.808], ["O", "2a", 0.4307, 0, 0.291], ["O", "2a", 0.6922, 0, 0.0812], ["O", "2a", 0.7101, 0, 0.5694], ["O", "2a", 0.9161, 0, 0.3052], ["O", "2a", 0.9328, 0, 0.7916], ["O", "4b", 0.1947, 0.2777, 0.3049], ["O", "4b", 0.1959, 0.2253, 0.8056], ["O", "4b", 0.43, 0.2226, 0.0698], ["O", "4b", 0.4314, 0.2777, 0.5699]], "relaxed_in": "r²SCAN+U (U = 1.7 eV on Mn, 2.5 eV on Fe and 1 eV on Cr)", "starting_structure": "a guess, made by putting other elements into another crystal's structure, and relaxing or resizing it with learned potentials"}, "values": {"electron_mass_mₑ": 1.1, "electron_masses_by_direction_mₑ": {"along b": 1.1, "along [101]": 1.1, "along [10−1]": 1.2}, "electron_density_of_states_mass_mₑ": 1.4, "effective_density_of_conduction_states_at_300_K_per_cm3": 4.1e+19, "distance_to_the_next_conduction_band_of_its_spin_eV": 0.02, "distance_to_the_conduction_bottom_of_the_other_spin_eV": 0.15, "hole_mass_mₑ": 20, "hole_masses_by_direction_mₑ": {"along b": 8.4, "at 5° from a": 38, "at 5° from the normal to the ab plane": "over 50"}, "hole_density_of_states_mass_mₑ": 11, "effective_density_of_valence_states_at_300_K_per_cm3": 9.5e+20, "distance_to_the_next_valence_band_of_its_spin_eV": 0.68, "distance_to_the_valence_top_of_the_other_spin_eV": 0.73}, "ground_state": {"method": "r²SCAN+U", "program": "dft", "energy_above_hull_meV_per_atom": 0, "magnetic_order": "ferrimagnetic"}, "notes_on_the_results": {"notes": ["Holes: 8.42 mₑ along b, 38.3 at 5° from a and 320 at 5° from the normal to the ab plane, with a harmonic mean of 20.3. Their density-of-states mass, that of one band with both spins which would hold as many carriers as all their valleys do, is 11.3 mₑ. At the edge's own wavevector, the next band of its spin lies 0.82 eV lower. Among the states within 0.1 eV of the edge, that vertical distance falls to about 0.68 eV. The other spin's edge lies about 0.73 eV lower.", "The remaining notes are on the crystal's structure and ground state.", "The crystal's structure is within 0.1 Å of space group R3m.", "The crystal's relaxation began in space group R3m with 28 atoms in the primitive cell, and didn't keep that symmetry."], "on_the_method": {"known_error": "We have no test on magnets or on bands as narrow as its holes', whose masses depend strongly on the functional and the U, and whose real carriers often hop as small polarons."}}, "run_times": {"this_property": ["r²SCAN+U single point with band energies, 6 runs (28 atoms, 160 k-points, spin-polarised): from 49 s (bands at 1 k-point) to 4.2 min (bands at 320 k-points) on 16 vCPUs (AMD EPYC), summing to 15 min.", "BoltzTraP2, band interpolation and Boltzmann transport (28 atoms, 10 bands, 576 irreducible k-points): 9 s on 4 vCPUs (AMD EPYC).", "Together these used 4.1 vCPU-hours."]}}